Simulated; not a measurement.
{"material": "amorphous Ti₀.₈La₀.₂O₁.₉ on 4H-SiC", "family": "amorphous insulators on GaN and silicon carbide", "design": {"channel": "4H-SiC", "host": "Ti", "guest": "La", "share": 0.2, "nitrogen": 0}, "what": "one periodic stack of amorphous Ti₀.₈La₀.₂O₁.₉ and 4H-SiC(0001), with two interfaces", "formula": "La6Ti24C120H24O69Si120", "method": "Quenched from the melt with the learned potential PET-MAD, and partly relaxed in r²SCAN with the channel's inner planes held. The barriers use this stack's line-up, HSE06 edges for the channel, and dielectric-dependent PBE0 edges for the vibrating glass. The channel is two mirrored halves, whose backs are capped with hydrogen and face each other across a gap.", "check_against_measurements": {"summary": "Barriers for holes were compared with 18 photoemission values from three groups, mostly of simple oxides on GaN. A change of insulator within one group's values was 0.63 eV off, against 1.03 eV for predicting no change, but among the metal oxides alone it was hardly better than predicting no change. Barriers for electrons failed the same check (1.6 eV off, no better than no change), and oxynitrides, the interface's own dipole and the other properties are unchecked.", "properties": {"barrier for holes": {"bar": "missed, with an error in a change of 0.63 eV, where 0.5 was allowed and predicting no change gives 1.03", "least_change_taken_as_resolved": "0.65 eV"}}, "failed": {"barrier for electrons": "an error in a change of 1.63 eV, against a bar of 0.50 and 1.60 for predicting no change"}}, "known_limit": "Against 12 measured cases on GaN and SiC, ten of this method's conduction edges were within about 0.8 eV, as often high as low. MgO's was about 3 eV too low, and that of an oxide of Al and Ti 1.5 eV too high. So a change in the barrier for electrons between insulators was no better than predicting none.", "caveats": ["By our own rule, a cell is partly crystallised if its cations' strongest Bragg peak is over half a perfect crystal's. Glassy ones have 0.15 to 0.4 of it, and some lie between.", "The hybrid's gaps of these glasses can miss those of real films by about 2 eV either way. Silica's is 9.9 eV against a measured 8.9 (Afanas'ev and Stesmans, 2000), and MgO's barriers on GaN are 2.3 eV for holes and 0.1 for electrons, against a measured 1.2 and 2.8 (Supardan and colleagues, 2019)."], "quench_ps": 13.8, "partly_crystallised": false, "strongest_bragg_peak_of_the_cations": 0.263, "barriers_ev": {"electrons": -0.35, "holes": 2.045}, "r2scan_gap_at_one_k_point_ev": 1.899, "largest_force_left_ev_angstrom": 1.105, "structure_from_learned_potential": {"lattice_angstrom": [[9.228, 5.328, 0.0], [-9.228, 5.328, 0.0], [0.0, 0.0, 43.296]], "sites_fractional": [["Si", 0.0009, 0.4998, 0.6326], ["Si", 0.1637, 0.8287, 0.6336], ["Si", 0.0068, 0.0022, 0.6339], ["Si", 0.1676, 0.336, 0.6326], ["Si", 0.3345, 0.6687, 0.6319], ["Si", 0.3391, 0.1664, 0.633], ["Si", 0.4955, 0.4948, 0.6347], ["Si", 0.6667, 0.8335, 0.6327], ["Si", 0.4998, 0.9962, 0.6344], ["Si", 0.6694, 0.3344, 0.6334], ["Si", 0.8353, 0.6682, 0.6332], ["Si", 0.8339, 0.1678, 0.6325], ["C", 0.1666, 0.6649, 0.6182], ["C", 0.3331, 0.9968, 0.6195], ["C", 0.1714, 0.1695, 0.6192], ["C", 0.3351, 0.5012, 0.6183], ["C", 0.5009, 0.8336, 0.6177], ["C", 0.5036, 0.3349, 0.6189], ["C", 0.6643, 0.6635, 0.6201], ["C", 0.8371, 0.0011, 0.6197], ["C", 0.6652, 0.1654, 0.619], ["C", 0.8345, 0.5006, 0.6184], ["C", 0.0008, 0.8346, 0.6182], ["C", 0.0004, 0.3331, 0.618], ["Si", 0.1664, 0.6663, 0.5747], ["Si", 0.3332, 0.9992, 0.5754], ["Si", 0.1674, 0.167, 0.5752], ["Si", 0.3341, 0.5003, 0.5748], ["Si", 0.5, 0.8336, 0.5747], ["Si", 0.5009, 0.3341, 0.575], ["Si", 0.6656, 0.6655, 0.5755], ["Si", 0.8342, 0.0002, 0.5753], ["Si", 0.6659, 0.1663, 0.5752], ["Si", 0.8335, 0.5, 0.5749], ["Si", 0.0002, 0.8338, 0.575], ["Si", 0.0, 0.3334, 0.5746], ["C", 0.1667, 0.5, 0.5604], ["C", 0.3333, 0.8333, 0.5604], ["C", 0.1667, 1.0, 0.5604], ["C", 0.3333, 0.3333, 0.5604], ["C", 0.5, 0.6667, 0.5604], ["C", 0.5, 0.1667, 0.5604], ["C", 0.6667, 0.5, 0.5604], ["C", 0.8333, 0.8333, 0.5604], ["C", 0.6667, 1.0, 0.5604], ["C", 0.8333, 0.3333, 0.5604], ["C", 0.0, 0.6667, 0.5604], ["C", 0.0, 0.1667, 0.5604], ["Si", 0.1667, 0.5, 0.5166], ["Si", 0.3333, 0.8333, 0.5166], ["Si", 0.1667, 1.0, 0.5166], ["Si", 0.3333, 0.3333, 0.5166], ["Si", 0.5, 0.6667, 0.5166], ["Si", 0.5, 0.1667, 0.5166], ["Si", 0.6667, 0.5, 0.5166], ["Si", 0.8333, 0.8333, 0.5166], ["Si", 0.6667, 1.0, 0.5166], ["Si", 0.8333, 0.3333, 0.5166], ["Si", 0.0, 0.6667, 0.5166], ["Si", 0.0, 0.1667, 0.5166], ["C", 0.1667, 0.6667, 0.5021], ["C", 0.3333, 0.0, 0.5021], ["C", 0.1667, 0.1667, 0.5021], ["C", 0.3333, 0.5, 0.5021], ["C", 0.5, 0.8333, 0.5021], ["C", 0.5, 0.3333, 0.5021], ["C", 0.6667, 0.6667, 0.5021], ["C", 0.8333, 0.0, 0.5021], ["C", 0.6667, 0.1667, 0.5021], ["C", 0.8333, 0.5, 0.5021], ["C", 0.0, 0.8333, 0.5021], ["C", 0.0, 0.3333, 0.5021], ["Si", 0.1667, 0.6667, 0.4585], ["Si", 0.3333, 0.0, 0.4585], ["Si", 0.1667, 0.1667, 0.4585], ["Si", 0.3333, 0.5, 0.4585], ["Si", 0.5, 0.8333, 0.4585], ["Si", 0.5, 0.3333, 0.4585], ["Si", 0.6667, 0.6667, 0.4585], ["Si", 0.8333, 0.0, 0.4585], ["Si", 0.6667, 0.1667, 0.4585], ["Si", 0.8333, 0.5, 0.4585], ["Si", 0.0, 0.8333, 0.4585], ["Si", 0.0, 0.3333, 0.4585], ["C", 1.0, 0.5, 0.4441], ["C", 0.1667, 0.8333, 0.4441], ["C", 0.0, 0.0, 0.4441], ["C", 0.1667, 0.3333, 0.4441], ["C", 0.3333, 0.6667, 0.4441], ["C", 0.3333, 0.1667, 0.4441], ["C", 0.5, 0.5, 0.4441], ["C", 0.6667, 0.8333, 0.4441], ["C", 0.5, 1.0, 0.4441], ["C", 0.6667, 0.3333, 0.4441], ["C", 0.8333, 0.6667, 0.4441], ["C", 0.8333, 0.1667, 0.4441], ["Si", 1.0, 0.5, 0.4003], ["Si", 0.1667, 0.8333, 0.4003], ["Si", 0.0, 0.0, 0.4003], ["Si", 0.1667, 0.3333, 0.4003], ["Si", 0.3333, 0.6667, 0.4003], ["Si", 0.3333, 0.1667, 0.4003], ["Si", 0.5, 0.5, 0.4003], ["Si", 0.6667, 0.8333, 0.4003], ["Si", 0.5, 1.0, 0.4003], ["Si", 0.6667, 0.3333, 0.4003], ["Si", 0.8333, 0.6667, 0.4003], ["Si", 0.8333, 0.1667, 0.4003], ["C", 0.1667, 0.6667, 0.3858], ["C", 0.3333, 0.0, 0.3858], ["C", 0.1667, 0.1667, 0.3858], ["C", 0.3333, 0.5, 0.3858], ["C", 0.5, 0.8333, 0.3858], ["C", 0.5, 0.3333, 0.3858], ["C", 0.6667, 0.6667, 0.3858], ["C", 0.8333, 0.0, 0.3858], ["C", 0.6667, 0.1667, 0.3858], ["C", 0.8333, 0.5, 0.3858], ["C", 0.0, 0.8333, 0.3858], ["C", 0.0, 0.3333, 0.3858], ["H", 0.1667, 0.6667, 0.3611], ["H", 0.3333, 0.0, 0.3611], ["H", 0.1667, 0.1667, 0.3611], ["H", 0.3333, 0.5, 0.3611], ["H", 0.5, 0.8333, 0.3611], ["H", 0.5, 0.3333, 0.3611], ["H", 0.6667, 0.6667, 0.3611], ["H", 0.8333, 0.0, 0.3611], ["H", 0.6667, 0.1667, 0.3611], ["H", 0.8333, 0.5, 0.3611], ["H", 0.0, 0.8333, 0.3611], ["H", 0.0, 0.3333, 0.3611], ["Si", 0.9998, 0.5039, 0.0005], ["Si", 0.1672, 0.8414, 0.0004], ["Si", 0.0005, 0.0056, 0.0019], ["Si", 0.1624, 0.3367, 0.0002], ["Si", 0.3351, 0.6683, 0.9962], ["Si", 0.3335, 0.1734, 0.0009], ["Si", 0.5063, 0.5062, 0.9993], ["Si", 0.6671, 0.8363, 0.9987], ["Si", 0.4975, 0.0047, 0.9991], ["Si", 0.6657, 0.3349, 0.0], ["Si", 0.8341, 0.6718, 0.0004], ["Si", 0.8318, 0.1726, 0.0002], ["C", 0.169, 0.6715, 0.0129], ["C", 0.3337, 0.0052, 0.0149], ["C", 0.1665, 0.1726, 0.0151], ["C", 0.3345, 0.5026, 0.0129], ["C", 0.4991, 0.8364, 0.0124], ["C", 0.5016, 0.3384, 0.0146], ["C", 0.6685, 0.6719, 0.0148], ["C", 0.8316, 0.0042, 0.014], ["C", 0.6644, 0.1678, 0.0147], ["C", 0.8331, 0.5037, 0.0141], ["C", 0.9998, 0.8372, 0.0151], ["C", 0.9984, 0.3372, 0.0152], ["Si", 0.1677, 0.6675, 0.0574], ["Si", 0.3337, 0.0008, 0.0582], ["Si", 0.1669, 0.1681, 0.0585], ["Si", 0.3337, 0.5007, 0.0573], ["Si", 0.4995, 0.8336, 0.0571], ["Si", 0.5003, 0.3344, 0.0581], ["Si", 0.6668, 0.6675, 0.0581], ["Si", 0.8324, 0.0005, 0.058], ["Si", 0.6659, 0.1664, 0.0581], ["Si", 0.8331, 0.5005, 0.058], ["Si", 0.9999, 0.8337, 0.0585], ["Si", 0.9997, 0.3339, 0.0584], ["C", 0.1667, 0.5, 0.0726], ["C", 0.3333, 0.8333, 0.0726], ["C", 0.1667, 1.0, 0.0726], ["C", 0.3333, 0.3333, 0.0726], ["C", 0.5, 0.6667, 0.0726], ["C", 0.5, 0.1667, 0.0726], ["C", 0.6667, 0.5, 0.0726], ["C", 0.8333, 0.8333, 0.0726], ["C", 0.6667, 1.0, 0.0726], ["C", 0.8333, 0.3333, 0.0726], ["C", 0.0, 0.6667, 0.0726], ["C", 0.0, 0.1667, 0.0726], ["Si", 0.1667, 0.5, 0.1163], ["Si", 0.3333, 0.8333, 0.1163], ["Si", 0.1667, 1.0, 0.1163], ["Si", 0.3333, 0.3333, 0.1163], ["Si", 0.5, 0.6667, 0.1163], ["Si", 0.5, 0.1667, 0.1163], ["Si", 0.6667, 0.5, 0.1163], ["Si", 0.8333, 0.8333, 0.1163], ["Si", 0.6667, 1.0, 0.1163], ["Si", 0.8333, 0.3333, 0.1163], ["Si", 0.0, 0.6667, 0.1163], ["Si", 0.0, 0.1667, 0.1163], ["C", 0.1667, 0.6667, 0.1309], ["C", 0.3333, 0.0, 0.1309], ["C", 0.1667, 0.1667, 0.1309], ["C", 0.3333, 0.5, 0.1309], ["C", 0.5, 0.8333, 0.1309], ["C", 0.5, 0.3333, 0.1309], ["C", 0.6667, 0.6667, 0.1309], ["C", 0.8333, 0.0, 0.1309], ["C", 0.6667, 0.1667, 0.1309], ["C", 0.8333, 0.5, 0.1309], ["C", 0.0, 0.8333, 0.1309], ["C", 0.0, 0.3333, 0.1309], ["Si", 0.1667, 0.6667, 0.1745], ["Si", 0.3333, 0.0, 0.1745], ["Si", 0.1667, 0.1667, 0.1745], ["Si", 0.3333, 0.5, 0.1745], ["Si", 0.5, 0.8333, 0.1745], ["Si", 0.5, 0.3333, 0.1745], ["Si", 0.6667, 0.6667, 0.1745], ["Si", 0.8333, 0.0, 0.1745], ["Si", 0.6667, 0.1667, 0.1745], ["Si", 0.8333, 0.5, 0.1745], ["Si", 0.0, 0.8333, 0.1745], ["Si", 0.0, 0.3333, 0.1745], ["C", 1.0, 0.5, 0.1889], ["C", 0.1667, 0.8333, 0.1889], ["C", 0.0, 0.0, 0.1889], ["C", 0.1667, 0.3333, 0.1889], ["C", 0.3333, 0.6667, 0.1889], ["C", 0.3333, 0.1667, 0.1889], ["C", 0.5, 0.5, 0.1889], ["C", 0.6667, 0.8333, 0.1889], ["C", 0.5, 1.0, 0.1889], ["C", 0.6667, 0.3333, 0.1889], ["C", 0.8333, 0.6667, 0.1889], ["C", 0.8333, 0.1667, 0.1889], ["Si", 1.0, 0.5, 0.2326], ["Si", 0.1667, 0.8333, 0.2326], ["Si", 0.0, 0.0, 0.2326], ["Si", 0.1667, 0.3333, 0.2326], ["Si", 0.3333, 0.6667, 0.2326], ["Si", 0.3333, 0.1667, 0.2326], ["Si", 0.5, 0.5, 0.2326], ["Si", 0.6667, 0.8333, 0.2326], ["Si", 0.5, 1.0, 0.2326], ["Si", 0.6667, 0.3333, 0.2326], ["Si", 0.8333, 0.6667, 0.2326], ["Si", 0.8333, 0.1667, 0.2326], ["C", 0.1667, 0.6667, 0.2472], ["C", 0.3333, 0.0, 0.2472], ["C", 0.1667, 0.1667, 0.2472], ["C", 0.3333, 0.5, 0.2472], ["C", 0.5, 0.8333, 0.2472], ["C", 0.5, 0.3333, 0.2472], ["C", 0.6667, 0.6667, 0.2472], ["C", 0.8333, 0.0, 0.2472], ["C", 0.6667, 0.1667, 0.2472], ["C", 0.8333, 0.5, 0.2472], ["C", 0.0, 0.8333, 0.2472], ["C", 0.0, 0.3333, 0.2472], ["H", 0.1667, 0.6667, 0.2719], ["H", 0.3333, 0.0, 0.2719], ["H", 0.1667, 0.1667, 0.2719], ["H", 0.3333, 0.5, 0.2719], ["H", 0.5, 0.8333, 0.2719], ["H", 0.5, 0.3333, 0.2719], ["H", 0.6667, 0.6667, 0.2719], ["H", 0.8333, 0.0, 0.2719], ["H", 0.6667, 0.1667, 0.2719], ["H", 0.8333, 0.5, 0.2719], ["H", 0.0, 0.8333, 0.2719], ["H", 0.0, 0.3333, 0.2719], ["O", 0.6833, 0.9665, 0.7266], ["Ti", 0.5188, 0.025, 0.821], ["O", 0.3371, 0.6706, 0.6703], ["O", 0.2659, 0.8691, 0.9108], ["O", 0.6701, 0.8271, 0.9608], ["O", 0.8123, 0.2899, 0.7337], ["O", 0.4703, 0.8405, 0.8009], ["O", 0.8656, 0.874, 0.9121], ["O", 0.3417, 0.6621, 0.9584], ["O", 0.568, 0.6894, 0.8442], ["O", 0.838, 0.6797, 0.9622], ["O", 0.8239, 0.3275, 0.9128], ["Ti", 0.0112, 0.0456, 0.9243], ["O", 0.0019, 0.2035, 0.9102], ["O", 0.1256, 0.3686, 0.8483], ["O", 0.1422, 0.3378, 0.962], ["O", 0.639, 0.0099, 0.845], ["O", 0.4892, 0.6738, 0.7153], ["Ti", 0.1921, 0.3558, 0.8102], ["Ti", 0.8381, 0.336, 0.6911], ["O", 0.7365, 0.4242, 0.7836], ["Ti", 0.3096, 0.024, 0.9356], ["O", 0.3581, 0.5272, 0.7979], ["Ti", 0.4339, 0.2961, 0.704], ["Ti", 0.3164, 0.5109, 0.6928], ["O", 0.0605, 0.6827, 0.8668], ["Ti", 0.9363, 0.1392, 0.7615], ["O", 0.5517, 0.662, 0.9081], ["O", 0.1941, 0.6467, 0.8226], ["La", 0.0109, 0.6742, 0.9218], ["Ti", 0.6092, 0.5768, 0.8722], ["O", 0.5034, 0.1901, 0.729], ["Ti", 0.0683, 0.0475, 0.7129], ["O", 0.174, 0.3584, 0.6701], ["O", 0.5723, 0.224, 0.8356], ["O", 0.0379, 0.0416, 0.769], ["O", 0.6033, 0.1084, 0.7793], ["O", 0.982, 0.1528, 0.7213], ["O", 0.8451, 0.6729, 0.6705], ["O", 0.711, 0.5425, 0.8407], ["O", 0.0443, 0.798, 0.7977], ["O", 0.9282, 0.614, 0.7277], ["O", 0.8338, 0.1884, 0.6704], ["Ti", 0.6638, 0.2677, 0.7566], ["O", 0.4886, 0.0143, 0.9603], ["O", 0.2426, 0.2187, 0.8133], ["Ti", 0.4518, 0.5608, 0.7509], ["O", 0.5309, 0.4568, 0.7385], ["La", 0.4646, 0.8289, 0.9149], ["Ti", 0.1307, 0.5432, 0.8621], ["O", 0.4633, 0.4667, 0.6735], ["O", 0.1009, 0.4955, 0.906], ["O", 0.503, 0.9793, 0.672], ["O", 0.3139, 0.0249, 0.7828], ["O", 0.6626, 0.3214, 0.9628], ["O", 0.0403, 0.3001, 0.7848], ["O", 0.4787, 0.1562, 0.9119], ["O", 0.0329, 0.0124, 0.6715], ["Ti", 0.6081, 0.9022, 0.7652], ["O", 0.4234, 0.8777, 0.7382], ["O", 0.6598, 0.8404, 0.67], ["O", 0.6119, 0.7288, 0.769], ["O", 0.3285, 0.1744, 0.9635], ["O", 0.4454, 0.4072, 0.8787], ["O", 0.2653, 0.4683, 0.7326], ["Ti", 0.6474, 0.1884, 0.9325], ["O", 0.1824, 0.9361, 0.7228], ["O", 0.8327, 0.1927, 0.9623], ["O", 0.9879, 0.4865, 0.6709], ["La", 0.3448, 0.1565, 0.8638], ["O", 0.667, 0.0512, 0.9095], ["Ti", 0.1493, 0.7941, 0.8331], ["Ti", 0.715, 0.7094, 0.9337], ["O", 0.5261, 0.5188, 0.9615], ["O", 0.3683, 0.1776, 0.67], ["La", 0.8319, 0.6943, 0.7647], ["Ti", 0.9812, 0.3461, 0.936], ["Ti", 0.5444, 0.8618, 0.698], ["O", 0.1327, 0.9725, 0.84], ["O", 0.0045, 0.0163, 0.9645], ["Ti", 0.4126, 0.6828, 0.8269], ["O", 0.3479, 0.9342, 0.8432], ["O", 0.7477, 0.5983, 0.9035], ["O", 0.9977, 0.4998, 0.9622], ["O", 0.1677, 0.8599, 0.9628], ["La", 0.3423, 0.4402, 0.9269], ["Ti", 0.3507, 0.9961, 0.7417], ["Ti", 0.9931, 0.7509, 0.6993], ["O", 0.7803, 0.0135, 0.7846], ["La", 0.8377, 0.1826, 0.8692], ["O", 0.2639, 0.2171, 0.7201], ["Ti", 0.7361, 0.4006, 0.8269], ["Ti", 0.1497, 0.0163, 0.7978], ["O", 0.6834, 0.3385, 0.6721], ["O", 0.9192, 0.8542, 0.7223], ["O", 0.8892, 0.4021, 0.8446], ["O", 0.3289, 0.6505, 0.8689], ["O", 0.1445, 0.8033, 0.6703], ["O", 0.1892, 0.0778, 0.9106]]}, "structure_after_r2scan": {"lattice_angstrom": [[9.228, 5.328, 0.0], [-9.228, 5.328, 0.0], [0.0, 0.0, 43.296]], "sites_fractional": [["Si", 0.0013, 0.5016, 0.6322], ["Si", 0.1637, 0.829, 0.6329], ["Si", 0.0061, 0.9996, 0.6343], ["Si", 0.1675, 0.338, 0.6324], ["Si", 0.3365, 0.6705, 0.6317], ["Si", 0.3387, 0.1715, 0.6349], ["Si", 0.4992, 0.4995, 0.6332], ["Si", 0.6664, 0.8336, 0.6335], ["Si", 0.5015, 0.9977, 0.6344], ["Si", 0.6708, 0.3349, 0.6333], ["Si", 0.835, 0.6665, 0.6313], ["Si", 0.8362, 0.1719, 0.6339], ["C", 0.1684, 0.6661, 0.618], ["C", 0.3341, 0.0008, 0.6208], ["C", 0.1705, 0.1699, 0.62], ["C", 0.3356, 0.5023, 0.6179], ["C", 0.5023, 0.8352, 0.6177], ["C", 0.5039, 0.3354, 0.6193], ["C", 0.6664, 0.6666, 0.6193], ["C", 0.837, 0.0023, 0.621], ["C", 0.6666, 0.166, 0.6193], ["C", 0.8345, 0.4995, 0.6176], ["C", 0.0009, 0.8341, 0.6176], ["C", 0.001, 0.335, 0.6181], ["Si", 0.1667, 0.6662, 0.5746], ["Si", 0.3334, 0.0002, 0.5758], ["Si", 0.1674, 0.167, 0.5755], ["Si", 0.3339, 0.5006, 0.5746], ["Si", 0.5004, 0.8338, 0.5747], ["Si", 0.5008, 0.3337, 0.5752], ["Si", 0.666, 0.6664, 0.5751], ["Si", 0.8341, 0.0005, 0.5758], ["Si", 0.6664, 0.1663, 0.5754], ["Si", 0.8333, 0.4994, 0.5745], ["Si", 0.0002, 0.8337, 0.5746], ["Si", 1.0, 0.3336, 0.5747], ["C", 0.1667, 0.5, 0.5604], ["C", 0.3333, 0.8333, 0.5604], ["C", 0.1667, 1.0, 0.5604], ["C", 0.3333, 0.3333, 0.5604], ["C", 0.5, 0.6667, 0.5604], ["C", 0.5, 0.1667, 0.5604], ["C", 0.6667, 0.5, 0.5604], ["C", 0.8333, 0.8333, 0.5604], ["C", 0.6667, 1.0, 0.5604], ["C", 0.8333, 0.3333, 0.5604], ["C", 0.0, 0.6667, 0.5604], ["C", 0.0, 0.1667, 0.5604], ["Si", 0.1667, 0.5, 0.5166], ["Si", 0.3333, 0.8333, 0.5166], ["Si", 0.1667, 1.0, 0.5166], ["Si", 0.3333, 0.3333, 0.5166], ["Si", 0.5, 0.6667, 0.5166], ["Si", 0.5, 0.1667, 0.5166], ["Si", 0.6667, 0.5, 0.5166], ["Si", 0.8333, 0.8333, 0.5166], ["Si", 0.6667, 1.0, 0.5166], ["Si", 0.8333, 0.3333, 0.5166], ["Si", 0.0, 0.6667, 0.5166], ["Si", 0.0, 0.1667, 0.5166], ["C", 0.1667, 0.6667, 0.5021], ["C", 0.3333, 0.0, 0.5021], ["C", 0.1667, 0.1667, 0.5021], ["C", 0.3333, 0.5, 0.5021], ["C", 0.5, 0.8333, 0.5021], ["C", 0.5, 0.3333, 0.5021], ["C", 0.6667, 0.6667, 0.5021], ["C", 0.8333, 0.0, 0.5021], ["C", 0.6667, 0.1667, 0.5021], ["C", 0.8333, 0.5, 0.5021], ["C", 0.0, 0.8333, 0.5021], ["C", 0.0, 0.3333, 0.5021], ["Si", 0.1667, 0.6667, 0.4585], ["Si", 0.3333, 0.0, 0.4585], ["Si", 0.1667, 0.1667, 0.4585], ["Si", 0.3333, 0.5, 0.4585], ["Si", 0.5, 0.8333, 0.4585], ["Si", 0.5, 0.3333, 0.4585], ["Si", 0.6667, 0.6667, 0.4585], ["Si", 0.8333, 0.0, 0.4585], ["Si", 0.6667, 0.1667, 0.4585], ["Si", 0.8333, 0.5, 0.4585], ["Si", 0.0, 0.8333, 0.4585], ["Si", 0.0, 0.3333, 0.4585], ["C", 1.0, 0.5, 0.4441], ["C", 0.1667, 0.8333, 0.4441], ["C", 0.0, 0.0, 0.4441], ["C", 0.1667, 0.3333, 0.4441], ["C", 0.3333, 0.6667, 0.4441], ["C", 0.3333, 0.1667, 0.4441], ["C", 0.5, 0.5, 0.4441], ["C", 0.6667, 0.8333, 0.4441], ["C", 0.5, 1.0, 0.4441], ["C", 0.6667, 0.3333, 0.4441], ["C", 0.8333, 0.6667, 0.4441], ["C", 0.8333, 0.1667, 0.4441], ["Si", 1.0, 0.5, 0.4003], ["Si", 0.1667, 0.8333, 0.4003], ["Si", 0.0, 0.0, 0.4003], ["Si", 0.1667, 0.3333, 0.4003], ["Si", 0.3333, 0.6667, 0.4003], ["Si", 0.3333, 0.1667, 0.4003], ["Si", 0.5, 0.5, 0.4003], ["Si", 0.6667, 0.8333, 0.4003], ["Si", 0.5, 1.0, 0.4003], ["Si", 0.6667, 0.3333, 0.4003], ["Si", 0.8333, 0.6667, 0.4003], ["Si", 0.8333, 0.1667, 0.4003], ["C", 0.1667, 0.6667, 0.3858], ["C", 0.3333, 0.0, 0.3858], ["C", 0.1667, 0.1667, 0.3858], ["C", 0.3333, 0.5, 0.3858], ["C", 0.5, 0.8333, 0.3858], ["C", 0.5, 0.3333, 0.3858], ["C", 0.6667, 0.6667, 0.3858], ["C", 0.8333, 0.0, 0.3858], ["C", 0.6667, 0.1667, 0.3858], ["C", 0.8333, 0.5, 0.3858], ["C", 0.0, 0.8333, 0.3858], ["C", 0.0, 0.3333, 0.3858], ["H", 0.1667, 0.6667, 0.3611], ["H", 0.3333, 0.0, 0.3611], ["H", 0.1667, 0.1667, 0.3611], ["H", 0.3333, 0.5, 0.3611], ["H", 0.5, 0.8333, 0.3611], ["H", 0.5, 0.3333, 0.3611], ["H", 0.6667, 0.6667, 0.3611], ["H", 0.8333, 0.0, 0.3611], ["H", 0.6667, 0.1667, 0.3611], ["H", 0.8333, 0.5, 0.3611], ["H", 0.0, 0.8333, 0.3611], ["H", 0.0, 0.3333, 0.3611], ["Si", 0.9973, 0.4995, 0.9999], ["Si", 0.1636, 0.8357, 0.0002], ["Si", 0.9983, 0.0019, 0.0017], ["Si", 0.1616, 0.334, 0.9994], ["Si", 0.3319, 0.6671, 0.997], ["Si", 0.3308, 0.1691, 0.0015], ["Si", 0.5047, 0.5029, 0.0001], ["Si", 0.6647, 0.8312, 0.9981], ["Si", 0.4943, 0.0001, 0.9996], ["Si", 0.6631, 0.3308, 0.0], ["Si", 0.8322, 0.6667, 0.0004], ["Si", 0.8295, 0.1682, 1.0], ["C", 0.1652, 0.6676, 0.0131], ["C", 0.3304, 0.0008, 0.0148], ["C", 0.1644, 0.1694, 0.015], ["C", 0.3329, 0.5003, 0.0127], ["C", 0.4985, 0.8339, 0.0126], ["C", 0.4992, 0.3346, 0.0149], ["C", 0.6675, 0.6689, 0.0148], ["C", 0.8295, 0.0002, 0.0136], ["C", 0.6624, 0.1643, 0.0146], ["C", 0.8312, 0.4994, 0.0141], ["C", 0.9977, 0.8339, 0.0148], ["C", 0.9973, 0.3339, 0.0146], ["Si", 0.1666, 0.6667, 0.0575], ["Si", 0.333, 0.9999, 0.0583], ["Si", 0.1664, 0.1676, 0.0584], ["Si", 0.3332, 0.5, 0.0573], ["Si", 0.4999, 0.8334, 0.0572], ["Si", 0.5, 0.3337, 0.0583], ["Si", 0.6668, 0.6672, 0.0582], ["Si", 0.8318, 0.9997, 0.0578], ["Si", 0.6657, 0.1658, 0.0581], ["Si", 0.8329, 0.4997, 0.0579], ["Si", 0.9995, 0.8331, 0.0583], ["Si", 0.9996, 0.3334, 0.0581], ["C", 0.1667, 0.5, 0.0726], ["C", 0.3333, 0.8333, 0.0726], ["C", 0.1667, 1.0, 0.0726], ["C", 0.3333, 0.3333, 0.0726], ["C", 0.5, 0.6667, 0.0726], ["C", 0.5, 0.1667, 0.0726], ["C", 0.6667, 0.5, 0.0726], ["C", 0.8333, 0.8333, 0.0726], ["C", 0.6667, 1.0, 0.0726], ["C", 0.8333, 0.3333, 0.0726], ["C", 0.0, 0.6667, 0.0726], ["C", 0.0, 0.1667, 0.0726], ["Si", 0.1667, 0.5, 0.1163], ["Si", 0.3333, 0.8333, 0.1163], ["Si", 0.1667, 1.0, 0.1163], ["Si", 0.3333, 0.3333, 0.1163], ["Si", 0.5, 0.6667, 0.1163], ["Si", 0.5, 0.1667, 0.1163], ["Si", 0.6667, 0.5, 0.1163], ["Si", 0.8333, 0.8333, 0.1163], ["Si", 0.6667, 1.0, 0.1163], ["Si", 0.8333, 0.3333, 0.1163], ["Si", 0.0, 0.6667, 0.1163], ["Si", 0.0, 0.1667, 0.1163], ["C", 0.1667, 0.6667, 0.1309], ["C", 0.3333, 0.0, 0.1309], ["C", 0.1667, 0.1667, 0.1309], ["C", 0.3333, 0.5, 0.1309], ["C", 0.5, 0.8333, 0.1309], ["C", 0.5, 0.3333, 0.1309], ["C", 0.6667, 0.6667, 0.1309], ["C", 0.8333, 0.0, 0.1309], ["C", 0.6667, 0.1667, 0.1309], ["C", 0.8333, 0.5, 0.1309], ["C", 0.0, 0.8333, 0.1309], ["C", 0.0, 0.3333, 0.1309], ["Si", 0.1667, 0.6667, 0.1745], ["Si", 0.3333, 0.0, 0.1745], ["Si", 0.1667, 0.1667, 0.1745], ["Si", 0.3333, 0.5, 0.1745], ["Si", 0.5, 0.8333, 0.1745], ["Si", 0.5, 0.3333, 0.1745], ["Si", 0.6667, 0.6667, 0.1745], ["Si", 0.8333, 0.0, 0.1745], ["Si", 0.6667, 0.1667, 0.1745], ["Si", 0.8333, 0.5, 0.1745], ["Si", 0.0, 0.8333, 0.1745], ["Si", 0.0, 0.3333, 0.1745], ["C", 1.0, 0.5, 0.1889], ["C", 0.1667, 0.8333, 0.1889], ["C", 0.0, 0.0, 0.1889], ["C", 0.1667, 0.3333, 0.1889], ["C", 0.3333, 0.6667, 0.1889], ["C", 0.3333, 0.1667, 0.1889], ["C", 0.5, 0.5, 0.1889], ["C", 0.6667, 0.8333, 0.1889], ["C", 0.5, 1.0, 0.1889], ["C", 0.6667, 0.3333, 0.1889], ["C", 0.8333, 0.6667, 0.1889], ["C", 0.8333, 0.1667, 0.1889], ["Si", 1.0, 0.5, 0.2326], ["Si", 0.1667, 0.8333, 0.2326], ["Si", 0.0, 0.0, 0.2326], ["Si", 0.1667, 0.3333, 0.2326], ["Si", 0.3333, 0.6667, 0.2326], ["Si", 0.3333, 0.1667, 0.2326], ["Si", 0.5, 0.5, 0.2326], ["Si", 0.6667, 0.8333, 0.2326], ["Si", 0.5, 1.0, 0.2326], ["Si", 0.6667, 0.3333, 0.2326], ["Si", 0.8333, 0.6667, 0.2326], ["Si", 0.8333, 0.1667, 0.2326], ["C", 0.1667, 0.6667, 0.2472], ["C", 0.3333, 0.0, 0.2472], ["C", 0.1667, 0.1667, 0.2472], ["C", 0.3333, 0.5, 0.2472], ["C", 0.5, 0.8333, 0.2472], ["C", 0.5, 0.3333, 0.2472], ["C", 0.6667, 0.6667, 0.2472], ["C", 0.8333, 0.0, 0.2472], ["C", 0.6667, 0.1667, 0.2472], ["C", 0.8333, 0.5, 0.2472], ["C", 0.0, 0.8333, 0.2472], ["C", 0.0, 0.3333, 0.2472], ["H", 0.1667, 0.6667, 0.2719], ["H", 0.3333, 0.0, 0.2719], ["H", 0.1667, 0.1667, 0.2719], ["H", 0.3333, 0.5, 0.2719], ["H", 0.5, 0.8333, 0.2719], ["H", 0.5, 0.3333, 0.2719], ["H", 0.6667, 0.6667, 0.2719], ["H", 0.8333, 0.0, 0.2719], ["H", 0.6667, 0.1667, 0.2719], ["H", 0.8333, 0.5, 0.2719], ["H", 0.0, 0.8333, 0.2719], ["H", 0.0, 0.3333, 0.2719], ["O", 0.6815, 0.9406, 0.7275], ["Ti", 0.514, 0.9846, 0.8217], ["O", 0.3474, 0.6763, 0.6703], ["O", 0.2676, 0.8697, 0.9081], ["O", 0.6637, 0.8128, 0.96], ["O", 0.7995, 0.2407, 0.7343], ["O", 0.455, 0.7999, 0.7997], ["O", 0.8598, 0.8461, 0.9122], ["O", 0.334, 0.669, 0.9596], ["O", 0.5418, 0.6388, 0.8427], ["O", 0.8336, 0.6667, 0.9622], ["O", 0.8127, 0.3068, 0.9126], ["Ti", 0.9995, 0.0218, 0.9237], ["O", 0.9854, 0.1782, 0.9102], ["O", 0.1088, 0.3388, 0.845], ["O", 0.1461, 0.3328, 0.9608], ["O", 0.6254, 0.9576, 0.8465], ["O", 0.4489, 0.6601, 0.7222], ["Ti", 0.1631, 0.3142, 0.8067], ["Ti", 0.8369, 0.3478, 0.6939], ["O", 0.7275, 0.3867, 0.7842], ["Ti", 0.3078, 0.006, 0.9365], ["O", 0.3348, 0.4868, 0.7943], ["Ti", 0.4003, 0.2701, 0.7118], ["Ti", 0.3312, 0.5081, 0.6904], ["O", 0.0472, 0.6558, 0.8651], ["Ti", 0.8985, 0.0975, 0.756], ["O", 0.5355, 0.6244, 0.9075], ["O", 0.1755, 0.6109, 0.8203], ["La", 0.9918, 0.6508, 0.9201], ["Ti", 0.592, 0.5402, 0.872], ["O", 0.4984, 0.1792, 0.7298], ["Ti", 0.0373, 0.9821, 0.7136], ["O", 0.1747, 0.3645, 0.6699], ["O", 0.5723, 0.1825, 0.839], ["O", 0.9917, 0.981, 0.7659], ["O", 0.5869, 0.0765, 0.7813], ["O", 0.9735, 0.1089, 0.7186], ["O", 0.8408, 0.6588, 0.6685], ["O", 0.6991, 0.5051, 0.8418], ["O", 0.0144, 0.7541, 0.7967], ["O", 0.8831, 0.5252, 0.7216], ["O", 0.844, 0.206, 0.6713], ["Ti", 0.6536, 0.2301, 0.7567], ["O", 0.4788, 0.0062, 0.9607], ["O", 0.2087, 0.1753, 0.8102], ["Ti", 0.443, 0.5293, 0.7527], ["O", 0.5417, 0.4409, 0.7412], ["La", 0.4481, 0.7915, 0.9159], ["Ti", 0.1126, 0.5119, 0.8601], ["O", 0.4755, 0.4883, 0.672], ["O", 0.0823, 0.4751, 0.9042], ["O", 0.5054, 0.9799, 0.6723], ["O", 0.2797, 0.984, 0.781], ["O", 0.656, 0.3145, 0.9628], ["O", 0.0165, 0.2556, 0.7795], ["O", 0.4727, 0.1592, 0.9135], ["O", 0.0301, 0.9934, 0.6716], ["Ti", 0.5942, 0.8631, 0.7644], ["O", 0.4231, 0.8834, 0.7351], ["O", 0.6487, 0.8279, 0.6711], ["O", 0.6098, 0.6941, 0.7693], ["O", 0.3257, 0.1707, 0.9638], ["O", 0.4337, 0.3658, 0.877], ["O", 0.2904, 0.3942, 0.7263], ["Ti", 0.6397, 0.1781, 0.933], ["O", 0.1384, 0.8433, 0.7261], ["O", 0.8282, 0.1838, 0.962], ["O", 0.9898, 0.5027, 0.6709], ["La", 0.3297, 0.1076, 0.8629], ["O", 0.64, 0.0281, 0.91], ["Ti", 0.1307, 0.7599, 0.8301], ["Ti", 0.6969, 0.6798, 0.9344], ["O", 0.5279, 0.5113, 0.9622], ["O", 0.3602, 0.1953, 0.6728], ["La", 0.8084, 0.6404, 0.7613], ["Ti", 0.982, 0.3339, 0.9357], ["Ti", 0.5298, 0.8534, 0.6979], ["O", 0.1157, 0.9347, 0.8382], ["O", 0.0016, 0.0096, 0.9641], ["Ti", 0.3901, 0.6416, 0.8257], ["O", 0.3354, 0.8995, 0.8403], ["O", 0.7348, 0.5694, 0.9046], ["O", 0.9941, 0.4902, 0.9614], ["O", 0.1632, 0.8492, 0.9622], ["La", 0.3502, 0.357, 0.9288], ["Ti", 0.3151, 0.9693, 0.7394], ["Ti", 0.9821, 0.6881, 0.6956], ["O", 0.7568, 0.9775, 0.7847], ["La", 0.8118, 0.1507, 0.871], ["O", 0.2411, 0.1157, 0.7272], ["Ti", 0.7233, 0.3641, 0.8274], ["Ti", 0.1145, 0.9734, 0.7952], ["O", 0.6871, 0.3391, 0.6719], ["O", 0.8932, 0.7884, 0.7185], ["O", 0.88, 0.3732, 0.8448], ["O", 0.3119, 0.6229, 0.8668], ["O", 0.1411, 0.7995, 0.6696], ["O", 0.1866, 0.0721, 0.9112]]}, "definitions": "The barrier for holes is the channel's valence edge less the insulator's, and that for electrons is the insulator's conduction edge less the channel's. By our own rule, the glass's valence edge passes over one filled level for every 20 anions, which in oxides usually puts it 0.2 to 0.7 eV under the highest, and with nitrogen can put it further. Its conduction edge passes over up to as many empty levels that are spread over fewer than ten atoms.", "run_times": ["r²SCAN and HSE06 on the channel's crystal (8 atoms): 8 s on 16 vCPUs (Intel Xeon).", "melt, quench and vibrations of the glass with PET-MAD, 6 runs (116 atoms): 938 to 2,749 s each on 4 vCPUs (AMD EPYC, Intel Xeon).", "r²SCAN relaxation of the glass in the DFT code, 6 runs (116 atoms): 180 to 1,814 s each on 16 vCPUs (AMD EPYC, Intel Xeon).", "levels of the glass in the DFT code, once with HSE06 and twice with dielectric-dependent PBE0, 6 runs (116 atoms): 400 to 1,444 s each on 16 vCPUs (AMD EPYC, Intel Xeon).", "melt and quench of the insulator on the channel with PET-MAD, 10 runs (267 atoms): 861 to 1,700 s each on 16 vCPUs (AMD EPYC, Intel Xeon).", "r²SCAN relaxation of the stack in the DFT code, 10 runs (363 atoms): 180 to 824 s each on 16 vCPUs (AMD EPYC, Intel Xeon)."]}